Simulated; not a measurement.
{"formula": "C16H14N4OS", "space_group": "P-1", "property": "electric field gradients and quadrupole couplings", "method": {"name": "r²SCAN+rVV10", "program": "dft", "known_error": "In our tests on 74 crystals, 83 quadrupole couplings of various elements lay typically 10% from the measured ones, and within 25% four times in five, though small ones can be far off."}, "notes": ["The gradients are for atoms at rest. Vzz is the tensor's principal value of largest size. A coupling is the size of eQVzz/h, for the isotope's tabulated quadrupole moment Q (Stone, IAEA, INDC(NDS)-0833, 2021). A site's number counts its element's sites in the structure's order.", "Our tests had no ²H, and no ¹⁴N in a molecule. Where water or a CH₃, NH₃ or NH₄ group turns, a measured coupling is an average, and can be far smaller.", "The remaining notes are on the crystal's structure and ground state.", "In a crystal of molecules, the gap in r²SCAN+rVV10 was typically 35 to 45% narrower than by G₀W₀ in our tests."], "caution": "Some of these results are doubtful; see the notes after them.", "values": {"sites": {"C1": {"Vzz_1e21_V_per_m2": 1.05, "asymmetry": 0.23}, "C2": {"Vzz_1e21_V_per_m2": 3.31, "asymmetry": 0.21}, "C3": {"Vzz_1e21_V_per_m2": 3.4, "asymmetry": 0.06}, "C4": {"Vzz_1e21_V_per_m2": 3.51, "asymmetry": 0.9}, "C5": {"Vzz_1e21_V_per_m2": 2.96, "asymmetry": 0.3}, "C6": {"Vzz_1e21_V_per_m2": -1.84, "asymmetry": 0.95}, "C7": {"Vzz_1e21_V_per_m2": -1.25, "asymmetry": 0.67}, "C8": {"Vzz_1e21_V_per_m2": 3.68, "asymmetry": 0.05}, "C9": {"Vzz_1e21_V_per_m2": 2.71, "asymmetry": 0.15}, "C10": {"Vzz_1e21_V_per_m2": 1.0, "asymmetry": 0.61}, "C11": {"Vzz_1e21_V_per_m2": 3.15, "asymmetry": 0.75}, "C12": {"Vzz_1e21_V_per_m2": 3.03, "asymmetry": 0.18}, "C13": {"Vzz_1e21_V_per_m2": 2.77, "asymmetry": 0.14}, "C14": {"Vzz_1e21_V_per_m2": 2.91, "asymmetry": 0.14}, "C15": {"Vzz_1e21_V_per_m2": 2.91, "asymmetry": 0.33}, "C16": {"Vzz_1e21_V_per_m2": 3.11, "asymmetry": 0.2}, "H1": {"Vzz_1e21_V_per_m2": 2.87, "asymmetry": 0.05, "isotope": "2H", "quadrupole_coupling_size_MHz": 0.199, "highest_NQR_line_MHz": 0.151}, "H2": {"Vzz_1e21_V_per_m2": 2.7, "asymmetry": 0.03, "isotope": "2H", "quadrupole_coupling_size_MHz": 0.186, "highest_NQR_line_MHz": 0.141}, "H3": {"Vzz_1e21_V_per_m2": 2.79, "asymmetry": 0.04, "isotope": "2H", "quadrupole_coupling_size_MHz": 0.192, "highest_NQR_line_MHz": 0.146}, "H4": {"Vzz_1e21_V_per_m2": 2.78, "asymmetry": 0.04, "isotope": "2H", "quadrupole_coupling_size_MHz": 0.192, "highest_NQR_line_MHz": 0.146}, "H5": {"Vzz_1e21_V_per_m2": 2.86, "asymmetry": 0.06, "isotope": "2H", "quadrupole_coupling_size_MHz": 0.198, "highest_NQR_line_MHz": 0.151}, "H6": {"Vzz_1e21_V_per_m2": 2.78, "asymmetry": 0.07, "isotope": "2H", "quadrupole_coupling_size_MHz": 0.192, "highest_NQR_line_MHz": 0.147}, "H7": {"Vzz_1e21_V_per_m2": 2.71, "asymmetry": 0.02, "isotope": "2H", "quadrupole_coupling_size_MHz": 0.188, "highest_NQR_line_MHz": 0.142}, "H8": {"Vzz_1e21_V_per_m2": 2.73, "asymmetry": 0.05, "isotope": "2H", "quadrupole_coupling_size_MHz": 0.189, "highest_NQR_line_MHz": 0.144}, "H9": {"Vzz_1e21_V_per_m2": 2.86, "asymmetry": 0.08, "isotope": "2H", "quadrupole_coupling_size_MHz": 0.198, "highest_NQR_line_MHz": 0.152}, "H10": {"Vzz_1e21_V_per_m2": 2.91, "asymmetry": 0.04, "isotope": "2H", "quadrupole_coupling_size_MHz": 0.201, "highest_NQR_line_MHz": 0.153}, "H11": {"Vzz_1e21_V_per_m2": 2.78, "asymmetry": 0.04, "isotope": "2H", "quadrupole_coupling_size_MHz": 0.192, "highest_NQR_line_MHz": 0.146}, "H12": {"Vzz_1e21_V_per_m2": 2.91, "asymmetry": 0.06, "isotope": "2H", "quadrupole_coupling_size_MHz": 0.201, "highest_NQR_line_MHz": 0.154}, "H13": {"Vzz_1e21_V_per_m2": 2.84, "asymmetry": 0.08, "isotope": "2H", "quadrupole_coupling_size_MHz": 0.196, "highest_NQR_line_MHz": 0.151}, "H14": {"Vzz_1e21_V_per_m2": 2.88, "asymmetry": 0.06, "isotope": "2H", "quadrupole_coupling_size_MHz": 0.199, "highest_NQR_line_MHz": 0.152}, "O": {"Vzz_1e21_V_per_m2": -14.2, "asymmetry": 0.1, "isotope": "17O", "quadrupole_coupling_size_MHz": 8.78, "highest_NQR_line_MHz": 2.63}, "N1": {"Vzz_1e21_V_per_m2": -9.46, "asymmetry": 0.39, "Vzz_axis": "at 54° to its shortest bond (to N)", "isotope": "14N", "quadrupole_coupling_size_MHz": 4.67, "highest_NQR_line_MHz": 3.96}, "N2": {"Vzz_1e21_V_per_m2": -9.25, "asymmetry": 0.3, "Vzz_axis": "at 43° to its shortest bond (to C)", "isotope": "14N", "quadrupole_coupling_size_MHz": 4.57, "highest_NQR_line_MHz": 3.77}, "N3": {"Vzz_1e21_V_per_m2": -9.32, "asymmetry": 0.61, "Vzz_axis": "at 45° to its shortest bond (to N)", "isotope": "14N", "quadrupole_coupling_size_MHz": 4.61, "highest_NQR_line_MHz": 4.16}, "N4": {"Vzz_1e21_V_per_m2": -5.52, "asymmetry": 0.56, "Vzz_axis": "at 90° to its shortest bond (to N)", "isotope": "14N", "quadrupole_coupling_size_MHz": 2.73, "highest_NQR_line_MHz": 2.43}, "S": {"Vzz_1e21_V_per_m2": -21.9, "asymmetry": 0.94, "isotope": "33S", "quadrupole_coupling_size_MHz": 36.7, "highest_NQR_line_MHz": 20.9}}}, "structure": {"cell": {"a": 7.691, "b": 10.31, "c": 9.912, "alpha": 90.1, "beta": 102.1, "gamma": 112.38}, "sites": [["C", "2i", 0.0074, 0.3181, 0.0278], ["C", "2i", 0.1064, 0.3782, 0.413], ["C", "2i", 0.1267, 0.2687, 0.4861], ["C", "2i", 0.1886, 0.628, 0.3818], ["C", "2i", 0.2071, 0.7233, 0.0074], ["C", "2i", 0.2213, 0.5181, 0.4653], ["C", "2i", 0.2538, 0.897, 0.3282], ["C", "2i", 0.2607, 0.2983, 0.6122], ["C", "2i", 0.2942, 0.6576, 0.9361], ["C", "2i", 0.3428, 0.9868, 0.769], ["C", "2i", 0.3298, 0.8327, 0.1085], ["C", "2i", 0.3568, 0.5473, 0.5914], ["C", "2i", 0.3884, 0.1831, 0.9413], ["C", "2i", 0.3758, 0.4369, 0.6645], ["C", "2i", 0.4686, 0.1145, 0.8671], ["C", "2i", 0.494, 0.7027, 0.9632], ["H", "2i", 0.0013, 0.3576, 0.3156], ["H", "2i", 0.0447, 0.2419, 0.092], ["H", "2i", 0.0638, 0.3211, 0.9352], ["H", "2i", 0.0792, 0.4217, 0.0856], ["H", "2i", 0.0387, 0.1605, 0.4465], ["H", "2i", 0.2035, 0.5707, 0.8587], ["H", "2i", 0.3269, 1.011, 0.6607], ["H", "2i", 0.1987, 0.9436, 0.7895], ["H", "2i", 0.2329, 0.1436, 0.9261], ["H", "2i", 0.2747, 0.2127, 0.6701], ["H", "2i", 0.4022, 0.9055, 0.7796], ["H", "2i", 0.4402, 0.3495, 0.0927], ["H", "2i", 0.4469, 0.6551, 0.633], ["H", "2i", 0.5198, 0.5423, 0.2374], ["O", "2i", 0.063, 0.6062, 0.2785], ["N", "2i", 0.1169, 0.0324, 0.2417], ["N", "2i", 0.1723, 0.9812, 0.3608], ["N", "2i", 0.1597, -0.0172, 0.1388], ["N", "2i", 0.2481, 0.8978, 0.1907], ["S", "2i", 0.3585, 0.8078, 0.4451]], "relaxed_in": "r²SCAN+rVV10", "starting_structure": "a measured one from the Crystallography Open Database"}, "ground_state": {"method": "r²SCAN+rVV10", "program": "dft", "energy_above_hull_meV_per_atom": 264, "magnetic_order": "none"}, "notes_on_the_results": {"notes": ["By Löwdin's projections, N1's p orbital along the axis of Vzz holds 1.48 electrons, and the two across it 1.05 each on average; N2's p orbital along the axis of Vzz holds 1.55 electrons, and the two across it 1.09 each on average; N3's p orbital along the axis of Vzz holds 1.47 electrons, and the two across it 1.05 each on average. These counts move charge from anions to cations, so they compare only between sites with like neighbours, and to about 0.03 electron. In our tests such counts followed large changes of a gradient, but not always those of about 10%.", "Where the asymmetry is near 1, Vzz's sign and axis say little.", "The remaining notes are on the crystal's structure and ground state.", "The crystal's relaxation moved far from the starting structure.", "Its volume ends 9% smaller and its cell's c ends 11% shorter than in the measured structure from which it began. The calculation leaves out thermal and zero-point expansion."]}, "run_times": {"this_property": ["r²SCAN+rVV10 single point with electric field gradients (72 atoms, 60 k-points): 42 s on 16 vCPUs (Intel Xeon).", "r²SCAN+rVV10 single point (72 atoms, 60 k-points): 72 s on 16 vCPUs (Intel Xeon).", "Together these used 30 vCPU-minutes."]}}